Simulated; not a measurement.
{"formula": "Cu2PdSnSe4", "space_group": "I-42m", "property": "band gap", "method": {"name": "HSE06, without phonons or spin–orbit coupling", "program": "dft", "known_error": "In our tests HSE06 closed several narrow gaps, of up to 0.3 eV, and an optical one of 0.75 eV. A zero can also be false where the real crystal has a lower symmetry."}, "notes": ["The calculation keeps the crystal's symmetry, so it could miss a gap that needs orbitals or charges to order, or atoms to pair."], "structure": {"cell": {"a": 5.686, "c": 11.402}, "sites": [["Cu", "4d", 0, 0.5, 0.25], ["Pd", "2a", 0, 0, 0], ["Sn", "2b", 0, 0, 0.5], ["Se", "8i", 0.2396, 0.2396, 0.137]], "relaxed_in": "r²SCAN", "starting_structure": "a calculated one from the Alexandria database"}, "values": {"band_gap_eV": 0.0, "band_gap_with_spin_orbit_eV": null}, "ground_state": {"method": "r²SCAN", "program": "dft", "energy_above_hull_meV_per_atom": 97, "band_gap_eV": 0.0, "band_gap_with_spin_orbit_eV": 0.0, "magnetic_order": "none"}, "notes_on_the_results": {"notes": ["HSE06 with spin–orbit coupling wasn't run, since so plain a metal would have no gap with it either."]}, "run_times": {"this_property": ["HSE06 single point with band energies (8 atoms, 75 k-points, bands at 8 k-points): 21 s on 16 vCPUs (AMD EPYC).", "HSE06 single point (8 atoms, 75 k-points): 19 s on 16 vCPUs (AMD EPYC).", "Together these used 11 vCPU-minutes."]}}